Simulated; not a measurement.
{"formula": "BaCoZnP", "space_group": "P4/nmm", "property": "plasma frequency and Fermi velocity", "method": {"name": "r²SCAN+rVV10", "program": "The DFT code and BoltzTraP2 26.3.1", "known_error": "In our tests on 28 metals, its plasma frequencies missed the measured ones by 13% in the median and were mostly too high, most of all in the magnets Fe and FeSn, at 1.7 and 2.6 times the measured."}, "notes": ["BoltzTraP2 interpolated the bands from 767 irreducible k-points. The sums over the Fermi surface are at 300 K, without spin–orbit coupling. The plasma frequency is Drude's, unscreened. All electrons are taken to have one mean free path λ, which isn't calculated. Correlations that make electrons heavier are left out.", "These are the figures of the magnetic order that is given, and can change much with that order.", "The remaining notes are on the crystal's structure and ground state.", "r²SCAN puts the magnetic metals Cr, Fe and Co too low in energy beside many of their compounds, so one that has been made can seem unstable, most of all where that element is among its competing phases.", "r²SCAN+rVV10 can give a metal moments that are too large, or that the real one lacks, and can choose the wrong order."], "caution": "The crystal's structure or ground state is in some doubt; see the notes after the results.", "structure": {"origin_choice": 2, "cell": {"a": 3.781, "c": 11.997}, "sites": [["Ba", "2c", 0.25, 0.25, 0.2416], ["Co", "2a", 0.75, 0.25, 0], ["Zn", "2b", 0.75, 0.25, 0.5], ["P", "2c", 0.25, 0.25, 0.9061]], "relaxed_in": "r²SCAN+rVV10", "starting_structure": "a calculated one from the Alexandria database"}, "values": {"plasma_frequency_eV": 4.55, "rms_fermi_velocity_1e5_m_per_s": 6.02, "resistivity_times_mean_free_path_1e-16_ohm_m2": 16.2, "lowest_plasma_frequency_eV": 1.99, "highest_plasma_frequency_eV": 5.4, "resistivity_times_mean_free_path_along_best_axis_1e-16_ohm_m2": 12.0, "resistivity_times_mean_free_path_along_worst_axis_1e-16_ohm_m2": 54.3, "spin_polarisation_of_current_percent": 10}, "ground_state": {"method": "r²SCAN+rVV10", "program": "dft", "energy_above_hull_meV_per_atom": 142, "magnetic_order": "ferromagnetic", "kind_of_order_is_decided_in_this_method": false}, "notes_on_the_results": {"notes": ["The plasma frequency is 5.40 eV in the ab plane and 1.99 along c, with a root mean square of 4.55.", "The resistivity times λ is 12.0 × 10⁻¹⁶ Ω m² in the ab plane and 54.3 along c, with a harmonic mean of 16.2.", "The mean plasma frequency is 3.38 eV for the majority spin and 3.05 eV for the minority spin, which add in squares. In these sums the two spins have 0.29 and 0.18 states per eV and atom, with root-mean-square velocities of 5.67 and 6.56 × 10⁵ m/s. With one relaxation time, the current's spin polarisation is 10%, in favour of the majority spin.", "The remaining notes are on the crystal's structure and ground state.", "The magnetic order is undecided, since the lowest states are too close to rank with confidence."]}, "run_times": {"this_property": ["r²SCAN+rVV10 single point with band energies, 7 runs (8 atoms, 676 k-points, spin-polarised): from 18 s (bands at 126 k-points) to 27 s (bands at 767 k-points) on 16 vCPUs (AMD EPYC), summing to 2.5 min.", "BoltzTraP2, band interpolation and Boltzmann transport, 4 runs (8 atoms, 12 bands): from 16 s (767 irreducible k-points) to 20 s (300 irreducible k-points) on 4 vCPUs (AMD EPYC), summing to 71 s.", "Together these used 45 vCPU-minutes."]}}